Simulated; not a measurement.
{"formula": "MnAu6Sn", "space_group": "P4/mmm", "property": "magnetic ground state among collinear orders", "method": {"name": "r²SCAN", "program": "dft", "known_error": "On metals of V to Ni other than oxides and halides in our tests, it told rightly whether a magnet has a net moment or is an antiferromagnet in 82 of 96, made strong magnets' net moments 14% too large on average, and gave moments to 13 of 22 that have no magnetic order. Its competing phases and elements may have used any of our builds. Put on one zero, their energies agreed within 0.13 meV per atom in nine of ten, but about one magnetic run in fifty ended in another state."}, "notes": ["The moments are spins alone, and a site's is that within a sphere whose radius is about 0.4 of its atom's shortest bond.", "A label such as Au3 counts that element's sites, in the structure's order.", "The values with spin–orbit coupling rest on a further run, with no atom moved and the spins started along c. All the others leave it out.", "Plain r²SCAN's moments in the antiferromagnetic metals that we tested were about right where the measured ones are large, but 1 to 2 μB too high where those are about 2 μB or less. Plain r²SCAN also gives moments, small or large, to many metals that have no magnetic order."], "caution": "Some of these results are doubtful; see the notes after them.", "structure": {"cell": {"a": 4.128, "c": 8.482}, "sites": [["Mn", "1a", 0, 0, 0], ["Au", "1c", 0.5, 0.5, 0], ["Au", "1d", 0.5, 0.5, 0.5], ["Au", "4i", 0, 0.5, 0.2349], ["Sn", "1b", 0, 0, 0.5]], "relaxed_in": "r²SCAN", "starting_structure": "a calculated one from the Alexandria database"}, "values": {"magnetic_order": "antiferromagnetic", "kind_of_order_is_decided_in_this_method": true, "net_moment_μB_per_formula_unit": 0.0, "site_moments_μB": {"Mn": [4.37, -4.37], "Au3": [0.03, -0.03, 0.0]}, "with_spin_orbit": {"sizes_of_spin_moments_μB": {"Mn": 4.37}}, "without_it_on_the_same_k_points": {"sizes_of_spin_moments_μB": {"Mn": 4.38}}, "list_of_orders": [{"order": "the ground state's order (spins opposed in half of the Mn–Mn pairs at 4.13 Å and none at 8.48 Å)", "energy_meV_per_magnetic_atom": -13.8}, {"order": "spins opposed in half of the Mn–Mn pairs at 4.13 Å and all at 8.48 Å", "energy_meV_per_magnetic_atom": -7.5}, {"order": "parallel spins", "energy_meV_per_magnetic_atom": 0}, {"order": "spins opposed in none of the Mn–Mn pairs at 4.13 Å and all at 8.48 Å", "energy_meV_per_magnetic_atom": 24}, {"order": "spins opposed in all of the Mn–Mn pairs at 4.13 Å and none at 8.48 Å", "energy_meV_per_magnetic_atom": 29}]}, "ground_state": {"method": "r²SCAN", "program": "dft", "energy_above_hull_meV_per_atom": 77}, "notes_on_the_results": {"notes": ["By their coarse meshes of k-points, the list's energies can be several meV off.", "Spins are opposed in half of the Mn–Mn pairs at 4.13 Å and in all at 5.84 Å. The spins form alternating (100) layers, 4.1 Å apart.", "This is the lowest state found from six collinear starts. The list's distances and energies, per Mn, are from rougher runs with fewer k-points, on the structure relaxed from parallel spins. With the full k-points, and relaxed only where that promised a gain, this state lies 8.4 meV per Mn below parallel spins. Relaxing this order promised next to no gain, so its structure is the one to which the parallel start relaxed. The list leaves out further states, from +40 up."]}}